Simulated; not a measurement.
{"formula": "K3Cu2NpCl9", "space_group": "C2/m", "property": "relaxed structure and formation energy", "method": {"name": "r²SCAN+rVV10", "program": "dft", "known_error": "On compounds of Pa to Cm in our tests, with or without rVV10, it missed over 50 measured formation enthalpies by 0.07 to 0.08 eV per atom and 147 volumes by 2.2% on average."}, "notes": ["A learned potential took the relaxation's first steps, and DFT finished it. No distortion of lower symmetry was looked for, except any that an order of spins or orbitals brings, so the crystal may be unstable against one.", "The values with spin–orbit coupling rest on a further run, with no atom moved and the spins started along c. All the others leave it out. With Pa to Cm we haven't tested the coupling's effect on the formation energy against measurement, and it can differ much between functionals and between programs.", "The hull is built from a list of measured and predicted phases of these elements, in the same method. Most of those were relaxed by a learned potential and then loosely by DFT, which in a few left the potential's cell as it was.", "In our tests the cohesive energies of 22 transition metals missed by 0.4 eV per atom on average, and a compound carries its elements' errors in proportion.", "In our tests the cohesive energies of Th to Cm missed by up to 1 eV per atom.", "The states at the Fermi level are averaged over about 0.1 eV.", "A label such as K1 counts that element's sites, in the structure's order.", "The formation energy is relative to bcc K, fcc Cu, α-Np and Cl₂ molecules.", "Our list of phases has no other structure of this formula, so none was compared.", "r²SCAN binds monovalent Cu in halides too weakly against divalent Cu and the metal, by 0.3 to 0.5 eV for each Cu atom in our tests against measurement. So it makes the real CuCl, CuBr and CuI unstable, and halides with less Cu too stable.", "A partly filled 5f shell has several states in r²SCAN, and a calculation can end in one that is up to 0.1 eV per atom above the lowest, with another gap and another ranking of the magnetic orders. An order of the 5f electrons can distort a crystal far more here than it really does: in our tests it strained a cubic one by 3.5%.", "The moments on neptunium are the spins alone, without the orbital moment, which opposes the spin and is usually as large or larger. The real moments on neptunium, and their order, may be quite different, or they may vanish.", "Neptunium has no stable isotope, so this crystal is radioactive.", "Its band edges weren't searched for again with spin–orbit coupling, so its gap with that may be too wide. Its two gaps alone don't show whether spin–orbit coupling has inverted the bands.", "Without a U, r²SCAN+rVV10 can turn an insulating oxide or halide with moments into a metal.", "r²SCAN+rVV10 can give a metal moments that are too large, or that the real one lacks, and can choose the wrong order."], "structure": {"cell": {"a": 12.428, "b": 6.945, "c": 9.027, "beta": 93.55}, "sites": [["K", "2a", 0, 0, 0], ["K", "4i", 0.3242, 0, 0.7187], ["Cu", "4i", 0.3399, 0, 0.1359], ["Np", "2c", 0, 0, 0.5], ["Cl", "2b", 0, 0.5, 0], ["Cl", "4e", 0.25, 0.25, 0], ["Cl", "4i", 0.1882, 0, 0.3708], ["Cl", "8j", 0.073, 0.2603, 0.6952]], "relaxed_in": "r²SCAN+rVV10", "before_relaxation": {"source": "a calculated one from the Alexandria database", "space_group": "P-3m1", "cell": {"a": 7.217, "c": 9.057}, "sites": [["K", "1a", 0, 0, 0], ["K", "2d", "1/3", "2/3", 0.2762], ["Cu", "2d", "1/3", "2/3", 0.8676], ["Np", "1b", 0, 0, 0.5], ["Cl", "3e", 0.5, 0, 0], ["Cl", "6i", 0.1703, 0.8297, 0.6727]]}}, "values": {"formation_energy_eV_per_atom": -1.804, "energy_above_hull_meV_per_atom": 63, "cohesive_energy_eV_per_atom": 3.65, "band_gap_eV": 0.0, "states_at_fermi_level_per_eV_per_atom": 0.17, "unenhanced_sommerfeld_coefficient_mJ_per_K2_per_mol_of_atoms": 0.39, "density_g_per_cm3": 3.42, "volume_Å3_per_atom": 25.92, "magnetic_order": "antiferromagnetic", "kind_of_order_is_decided_in_this_method": true, "net_moment_μB_per_formula_unit": 0.0, "formation_energy_with_spin_orbit_eV_per_atom": -1.796, "band_gap_with_spin_orbit_eV": 0.09, "dimensions_of_bonding": 3, "is_polar": false, "nearest_neighbours_Å": {"Cu–Cl": 2.37, "Np–Cl": 2.65, "K–Cl": 3.25}, "neighbours": {"K1": "12 Cl at 3.46 to 3.96 Å [KCl₁₂ cuboctahedron]", "K2": "10 Cl at 3.25 to 3.60 Å", "Cu": "6 Cl (5 at 2.37 to 2.46 and 1 at 2.92 Å) [CuCl₆ octahedron, uneven bonds, angles 80 to 97°]", "Np": "6 Cl (4 at 2.65 and 2 at 2.68 Å) [NpCl₆ octahedron, angles 86 to 94°]", "Cl1 and Cl2": "2 Cu at 2.37 to 2.40 Å (180° apart) and 4 K at 3.25 to 3.56 Å", "Cl3": "1 Np at 2.68 Å, 1 Cu at 2.92 Å and 4 K (1 at 3.47, 2 at 3.57 and 1 at 3.96 Å)", "Cl4": "1 Cu at 2.46 Å, 1 Np at 2.65 Å and 3 K (1 at 3.46, 1 at 3.53 and 1 at 3.60 Å)"}, "shortest_distances_of_other_pairs_Å": {"K–Cu": 3.76}, "lowest_mixture_of_other_formulas": [{"formula": "K2NpCl5", "space_group": "Pnma", "share_of_atoms": 0.444, "formation_energy_eV_per_atom": -2.452, "structure_is_by_analogy": true}, {"formula": "K2Cu2Cl5", "space_group": "Ima2", "share_of_atoms": 0.3, "formation_energy_eV_per_atom": -1.447, "structure_is_from": "Alexandria"}, {"formula": "Cu3Cl4", "space_group": "I-42m", "share_of_atoms": 0.156, "formation_energy_eV_per_atom": -0.725, "structure_is_from": "OQMD"}, {"formula": "K2NpCl6", "space_group": "P2_1/c", "share_of_atoms": 0.1, "formation_energy_eV_per_atom": -2.307, "structure_is_from": "Alexandria"}], "energy_above_that_mixture_meV_per_atom": 63}, "notes_on_the_results": {"notes": ["The crystal's relaxation began in space group P-3m1 with 15 atoms in the primitive cell, and didn't keep that symmetry.", "Through its 6 Cl, Cu shares corners with 3 Cu (Cu–Cl–Cu 180°) and 3 Np. Through its 6 Cl, Np shares corners with 6 Cu. That count leaves out K.", "Any gap is under 0.05 eV. Its Fermi level lies about 0.3 eV below a gap of about 1.0 eV, with 2 holes between them for every 30 atoms. r²SCAN puts the filled 5f levels of neptunium too high and the empty ones too low, which can close a gap."]}, "run_times": {"relaxation_and_ground_state": ["The learned potential PET-OMat, first guess at the structure, which DFT may not use (15 atoms): 9 s on 4 vCPUs (AMD EPYC).", "r²SCAN+rVV10 single point, 3 runs (15 atoms, spin-polarised): from 26 s (4×4×4 k-mesh, light settings) to 38 s (36 k-points) on 4 vCPUs (AMD EPYC), summing to 93 s.", "r²SCAN+rVV10 single point, 7 runs (spin-polarised): from 40 s (30 atoms, 32 k-points, light settings) to 21 min (30 atoms, 135 k-points) on 16 vCPUs, summing to 27 min.", "r²SCAN+rVV10 relaxation, 4 runs (spin-polarised): from 3.2 min (15 atoms, 4×4×4 k-mesh, 10 steps) to 32 min (30 atoms, 36 k-points, 27 steps) on 16 vCPUs, summing to 46 min.", "r²SCAN+rVV10 single point with band energies (30 atoms, 135 k-points, bands at 104 k-points, spin-polarised): 23 min on 16 vCPUs (Intel Xeon).", "r²SCAN+rVV10 single point with density of states (30 atoms, 36 k-points, 288-point k-mesh for the density of states, spin-polarised): 4.6 min on 16 vCPUs (AMD EPYC).", "r²SCAN+rVV10+SOC single point with density of states (30 atoms, 36 k-points, 288-point k-mesh for the density of states): 19 min on 16 vCPUs (AMD EPYC).", "r²SCAN+rVV10+SOC single point with band energies (30 atoms, 36 k-points, bands at 10 k-points): 28 min on 16 vCPUs (Intel Xeon).", "Together these used 40 vCPU-hours."]}}